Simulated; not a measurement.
{"formula": "Ru2I5Cl", "space_group": "Amm2", "property": "Bader charges", "method": {"name": "r²SCAN+rVV10, with Bader's analysis of the density", "program": "our DFT code", "known_error": "In our tests on over 100 crystals, our DFT code's and VASP's mean charges of an element differed by 0.01 e in the median, and by about 0.3 e at most, in perchlorates, where our DFT code's match a calculation with all the electrons."}, "notes": ["Sites are numbered by element in the order of the structure's list, and are given only where an element's atoms differ by 0.05 e or more.", "A Bader charge is not an oxidation state: in a salt it's usually smaller, and in an alloy it also counts how the atoms share the space.", "Our own script averages the atoms' charges, and gives any maximum of the density on a bond between two like atoms of a non-metal or metalloid to those atoms.", "Electrons between the atoms, as in an electride, count as an atom's unless the density has a maximum there.", "The values leave out spin–orbit coupling.", "The remaining notes are on the crystal's structure and ground state.", "The ground state's two gaps alone don't show whether spin–orbit coupling has inverted the bands."], "caution": "The crystal's structure or ground state is in some doubt; see the notes after the results.", "values": {"mean_charges_e": {"Ru": 0.56, "I": -0.13, "Cl": -0.45}, "charges_of_unlike_sites_e": {"I1": -0.14, "I2": -0.18, "I3": -0.09}, "mean_basin_volumes_Å3": {"Ru": 15.2, "I": 38.7, "Cl": 28.0}}, "structure": {"cell": {"a": 6.106, "b": 12.088, "c": 6.826}, "sites": [["Ru", "4c", 0.2786, 0, 0], ["I", "2a", 0, 0, 0.3053], ["I", "4d", 0, 0.1509, 0.8372], ["I", "4e", 0.5, 0.1611, 0.1715], ["Cl", "2b", 0.5, 0, 0.7145]], "relaxed_in": "r²SCAN+rVV10", "starting_structure": "a calculated one from the Open Quantum Materials Database"}, "ground_state": {"method": "r²SCAN+rVV10", "program": "our DFT code", "energy_above_hull_meV_per_atom": 12, "magnetic_order": "none"}, "notes_on_the_results": {"notes": ["The remaining notes are on the crystal's structure and ground state.", "The ground state's bands, in r²SCAN+rVV10, touch or overlap only slightly, and that functional can close a real gap."]}, "run_times": {"this_property": ["Our DFT code, r²SCAN+rVV10 single point with Bader charges (8 atoms, 320 k-points): 71 s on 4 vCPUs (Intel Xeon)."]}}